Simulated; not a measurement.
{"formula": "AgPaV2O8", "space_group": "P-3m1", "property": "refractive index and optical absorption", "method": {"name": "r²SCAN by independent particles, moved to HSE06's gap, without excitons, local fields, phonons or spin–orbit coupling", "program": "dft", "known_error": "In our tests on 54 crystals with direct gaps over 1.2 eV, it missed the refractive index measured below the gap by 3% on average, while Abbe numbers were about a quarter too high, and absorption near the edge was often only half the measured."}, "notes": ["If p, d or f levels of Pa form a band edge, spin–orbit coupling mixes them, which can brighten a weak or forbidden transition, though not one that parity forbids, and can shrink the spread between polarisations. r²SCAN misplaces the f levels of Pa, so the transitions from or to them are unreliable.", "The onsets share the error of HSE06's gap. In our three tests on gaps that end in an empty f level, HSE06 without spin–orbit coupling lay 0 to 1.1 eV above the measured optical gap.", "The remaining notes are on the crystal's structure and ground state.", "Few compounds of Pa have been made, so a missing competing phase is likelier than usual.", "Where empty 5f levels set the gap, that in r²SCAN can be far narrower than a hybrid functional's, and we haven't tested it against measurement.", "With spin–orbit coupling a gap in r²SCAN is usually too narrow, so it needn't be nearer the real one than the gap without."], "caution": "Some of these results are doubtful; see the notes after them.", "structure": {"cell": {"a": 5.829, "c": 6.519}, "sites": [["Ag", "1a", 0, 0, 0], ["Pa", "1b", 0, 0, 0.5], ["V", "2d", "1/3", "2/3", 0.206], ["O", "2d", "1/3", "2/3", 0.9607], ["O", "6i", 0.169, 0.831, 0.2958]], "relaxed_in": "r²SCAN", "starting_structure": "a calculated one from the Alexandria database"}, "values": {"refractive_index_at_long_wavelengths": 2.02, "electronic_permittivity": 4.09, "refractive_index_at_589_nm": 2.09, "refractive_index_at_589_nm_by_polarisation": {"across c": 2.05, "along c": 2.15}, "birefringence_at_long_wavelengths": 0.103, "birefringence_at_589_nm": 0.099, "abbe_number": 22, "onset_of_direct_absorption_at_1_per_μm_eV": 4.08, "onset_above_band_gap_eV": 0.04, "onset_of_direct_absorption_at_10_per_μm_eV": 4.26, "direct_absorption_at_589_nm_per_μm": 0, "efficiency_of_an_ideal_solar_cell_0.5_μm_thick_by_direct_absorption_percent": 0.0}, "ground_state": {"method": "r²SCAN", "program": "dft", "energy_above_hull_meV_per_atom": 41, "magnetic_order": "none"}, "notes_on_the_results": {"notes": ["Every transition is moved up by 1.34 eV, which makes the least direct gap 4.08 eV, as in HSE06. The band gap in HSE06 is 4.04 eV, and without phonons nothing is absorbed between the two.", "The transition across r²SCAN's least direct gap, at Γ, is weak: its Kane energy 2|p|²/m is 0.16 eV, as a mean over polarisations (0.24 across c and 0.01 along c). Several states lie at each end, and the Kane energy is summed over those at one end. The first transition at that point whose mean Kane energy is 1 eV or more lies 0.88 eV higher.", "Some polarisation reaches 1 per μm at 4.08 eV, and at 4.44 eV all of them do, a spread of 0.36 eV. By axis, it is first reached at 4.08 eV across c and 4.44 eV along c.", "Up to 11 eV, the mean ε₂, smoothed by 0.1 eV, has peaks of 1.4 at 4.5 eV, 5.3 at 5.9 eV and 5.5 at 9.2 eV.", "Spin–orbit coupling, which is left out, narrows the least direct gap by 0.13 eV, and may move the onsets by as much."]}, "run_times": {"this_property": ["HSE06 single point with band energies (12 atoms, 4×4×4 k-mesh, bands at 2 k-points): 57 s on 16 vCPUs (Intel Xeon).", "r²SCAN single point with independent-particle optics (12 atoms, 5×5×5 k-mesh, 115 bands, k·p interpolation between the k-points): 73 s on 4 vCPUs (Intel Xeon).", "r²SCAN single point with independent-particle optics (12 atoms, 5×5×5 k-mesh, 1 k-point for the optics, 43 empty bands): 18 s on 4 vCPUs (Intel Xeon).", "Together these used 21 vCPU-minutes."]}}